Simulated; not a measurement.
{"formula": "Eu3FeO6", "space_group": "Cmc2_1", "property": "magnetic ground state among collinear orders", "method": {"name": "r²SCAN+U (U = 2.5 eV on Fe)", "program": "dft", "known_error": "On oxides and halides with a U in our tests, it told rightly whether a magnet has a net moment or is an antiferromagnet in 158 of 184, missed measured ordered moments by 0.3 μB on average, and gave an order to 10 of 11 that really have none. Its competing phases and elements may have used any of our builds. Put on one zero, their energies agreed within 0.13 meV per atom in nine of ten, but about one magnetic run in fifty ended in another state."}, "notes": ["The moments are spins alone, and a site's is that within a sphere whose radius is about 0.4 of its atom's shortest bond.", "A label such as Eu1 counts that element's sites, in the structure's order.", "r²SCAN puts Eu's filled 4f levels too high, which narrows the gap of a compound of divalent Eu or closes it, and its volume can be 5% too small. It also binds trivalent Eu too weakly, by about 0.6 eV for each Eu atom beyond its usual error, in our test against measurement.", "Beside the open 4f shell of trivalent Ce, Eu or Yb, the gap in r²SCAN+U usually opens at the 4f levels, and was 4 to 8 times too narrow in our tests on five oxides."], "caution": "Some of these results are doubtful; see the notes after them.", "values": {"magnetic_order": "ferrimagnetic", "kind_of_order_is_decided_in_this_method": true, "net_moment_μB_per_formula_unit": 13.0, "magnetisation_T": 1.07, "site_moments_μB": {"Eu1": 5.96, "Eu2": 5.93, "Fe": -3.72, "O1": -0.2, "O2": -0.23, "O3": -0.24, "O4": -0.14}, "list_of_orders": [{"order": "the ground state's order (spins opposed in none of the Fe–Fe pairs at 5.17 Å, none at 5.45 Å, none of the Eu2–Eu2 pairs at 3.47 Å and all of the Eu2–Fe pairs at 3.25 Å)", "energy_meV_per_magnetic_atom": -8.2}, {"order": "spins opposed in none of the Fe–Fe pairs at 5.17 Å, all at 5.45 Å, none of the Eu2–Eu2 pairs at 3.47 Å and all of the Eu2–Fe pairs at 3.25 Å", "energy_meV_per_magnetic_atom": -4.5}, {"order": "spins opposed in all of the Fe–Fe pairs at 5.17 Å, all at 5.45 Å, none of the Eu2–Eu2 pairs at 3.47 Å and all of the Eu2–Fe pairs at 3.25 Å", "energy_meV_per_magnetic_atom": -4.2}, {"order": "parallel spins", "energy_meV_per_magnetic_atom": 0}]}, "structure": {"cell": {"a": 9.02, "b": 11.369, "c": 5.515}, "sites": [["Eu", "4a", 0, 0.1056, 0], ["Eu", "8b", 0.1928, 0.3937, 0.0394], ["Fe", "4a", 0, 0.3083, 0.5761], ["O", "4a", 0, 0.2851, 0.2377], ["O", "4a", 0, 0.4588, 0.7232], ["O", "8b", 0.155, 0.2363, 0.7551], ["O", "8b", 0.1602, 0.0155, 0.2713]], "relaxed_in": "r²SCAN+U (U = 2.5 eV on Fe)", "starting_structure": "a calculated one from the Materials Project"}, "ground_state": {"method": "r²SCAN+U", "program": "dft", "energy_above_hull_meV_per_atom": 2}, "notes_on_the_results": {"notes": ["By their coarse meshes of k-points, the list's energies can be several meV off.", "Its Eu has a moment of about 6 μB, which marks it as trivalent, or nearly so. The real trivalent ion has no moment in its ground state, since its orbital moment, which is left out here, cancels its spin. r²SCAN+U also puts its one empty majority-spin 4f level at or just above the Fermi level, which closes any real gap or makes it far too narrow.", "Spins are opposed in all of the Eu2–Fe pairs at 3.24 Å and in all of the Eu1–Fe pairs at 3.28 Å.", "This is the lowest state found from 56 collinear starts. The list's distances and energies, per Eu or Fe atom, are from rougher runs with fewer k-points, on the structure relaxed from parallel spins. With the two compared states relaxed and with the full k-points, this state lies 10.0 meV per Eu or Fe atom below parallel spins. The list leaves out further states, from −3.6 up.", "The electrons with a U may settle in several states, and this is the lowest that a search found in this cell."]}}